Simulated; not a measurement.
{"formula": "Pd4AuAl", "space_group": "Cmmm", "property": "Mössbauer parameters", "of": {"nucleus": "197Au"}, "method": {"name": "r²SCAN", "program": "dft", "known_error": "Those of linear gold(I) were 11 to 38% too small, and those of square-planar gold(III) up to 1.9 mm/s off, most of all where the measured one is near zero."}, "notes": ["Spin–orbit coupling is left out, which can move the gradients at and beside Au. In our tests it moved some heavy elements' by next to nothing, and Bi's in Bi₂Se₃ by over half."], "structure": {"cell": {"a": 4.053, "b": 11.122, "c": 4.014}, "sites": [["Pd", "4i", 0, 0.3371, 0], ["Pd", "4j", 0, 0.1633, 0.5], ["Au", "2a", 0, 0, 0], ["Al", "2c", 0.5, 0, 0.5]], "relaxed_in": "r²SCAN", "starting_structure": "a calculated one from the Alexandria database"}, "values": {"sites": {"Au": {"isomer_shift_mm_per_s": null, "quadrupole_splitting_mm_per_s": -1.08, "Vzz_1e21_V_per_m2": -10.2, "asymmetry": 0.07, "Vzz_axis": "along b"}}}, "ground_state": {"method": "r²SCAN", "program": "dft", "energy_above_hull_meV_per_atom": 53, "magnetic_order": "none"}, "notes_on_the_results": {"notes": ["The parameters are for atoms at rest. Velocities are for the γ ray of 77.3 keV. The splitting has the sign of eQVzz, for the ground level's tabulated quadrupole moment Q of +547 mb (Stone, IAEA, INDC(NDS)-0833, 2021).", "At Au the isomer shift comes out as +1.71 mm/s.", "By Löwdin's projections in the DFT code, Au's d orbitals hold 9.65 electrons, and dxy + dx²−y² − (dxz + dyz)/2 − dz² is −0.04, with z along the axis of Vzz. These counts move charge from anions to cations, so they compare only between sites with like neighbours, and to about 0.03 electron. A positive imbalance makes Vzz more positive, but uneven p orbitals, which aren't counted, often outweigh it.", "The isomer shift is against a source in Pt, from the density at the nucleus by a straight line that is fitted to the measured shifts of 12 sites. It misses those by nearly a fifth of their range, so the shift isn't given as a value."]}, "run_times": {"this_property": ["r²SCAN single point with electric field gradients (6 atoms, 4,500 k-points): 1.8 min on 4 vCPUs (Intel Xeon).", "r²SCAN single point with electric field gradients on a coarser k-mesh as a check (6 atoms, 2,112 k-points): 55 s on 4 vCPUs (Intel Xeon).", "r²SCAN single point (6 atoms, 972 k-points): 33 s on 4 vCPUs (Intel Xeon).", "Together these used 13 vCPU-minutes."]}}